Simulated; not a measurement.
{"material": "amorphous SiO₂/largely crystalline HfO₂ with an oxide layer of 50% Ga and 50% Gd", "family": "dipole layers between amorphous silica and largely crystalline hafnia", "design": {"dopant": "Ga", "codopant": "Gd", "share": 50}, "added_cations_1e14_per_cm2": {"Ga": 3.63, "Gd": 3.63}, "method": "Learned potentials made this structure. NEP89 quenched the two films, and PET-MAD relaxed them, and then, with every mass set to 25 u, melted the middle of the stack at 5000 K, held it at 3200 K for 4.5 ps, cooled it to 1400 K in 9 ps and then to 100 K, and relaxed it. r²SCAN in VASP at 420 eV (PAW, Γ point, dipole correction) then relaxed it for up to 12 steps, towards 0.12 eV/Å. Atoms tagged 0 stayed where the potentials put them, and those tagged 2 moved as one body. A threshold shift is the vacuum step of a blank, which is the same stack with a layer of HfO₂, less this stack's. The learned potential is poor for open 4f shells, so it melted Y in place of Gd, and only the DFT relaxation tells the two apart. There Gd is trivalent, with its 4f electrons held in the core, so their levels are left out of the gap. Our DFT code has no PAW file of Eu, Gd or Yb with 4f in the core, so VASP calculated these cells. The undoped ones are our DFT code's.", "check_against_measurements": "This method missed its check: for six elements, differences between mean shifts were 0.32 V off, where 0.25 was allowed and predicting no change gives 0.44. That supports a large change's direction, and not its size. The other quantities are unchecked. No measured shift was compared for Ga. Measured with Gd alone, in other stacks: about −0.35 V from a cap of unknown dose, though +0.11 V without the gate's silicon overlayer (Caraveo-Frescas et al., Applied Physics Letters, 2012).", "limits": "There is no silicon channel, gate metal or fixed charge, and the layer was put at the interface by hand. The potentials have no explicit long-range electrostatics. PET-MAD's energies favour large dipoles more than r²SCAN's do, so it probably exaggerates differences between layers. The slab's free faces can set its gap. The melt's height is fixed by an assumed volume for each oxide, which the added thickness mostly repeats.", "note": "This is one small glass. Its step scatters from glass to glass by 0.6 to 1.2 V, depending on the layer, so only the mean of many is a prediction. A state's shares are of its weight inside VASP's PAW spheres, and another division would give other shares.", "zero_of_the_shifts": "The blank only adds HfO₂ to HfO₂, which should shift nothing, yet its vacuum step lies 0.26 ± 0.05 V from that of the stack with no layer, for an unknown cause. So the zero of these shifts is unsure by about that much, and those from the blank were mostly more negative than the measured ones. This layer's mean shift is negative from the blank and positive from the stack with no layer, so the calculation doesn't show which way it moves a threshold.", "threshold_shift_of_all_cells_V": {"mean": -0.247, "standard_error": 0.072, "cells": 127, "mean_from_the_stack_with_no_layer": 0.017}, "r2SCAN": {"vacuum_step_hafnia_less_silica_eV": -0.488, "slab_gap_eV": 3.784, "highest_filled_state_shares": {"O": 0.92, "Si": 0.0, "Hf": 0.08, "Ga": 0.0, "Gd": 0.0}, "lowest_empty_state_shares": {"O": 0.39, "Si": 0.07, "Hf": 0.08, "Ga": 0.24, "Gd": 0.22}, "threshold_shift_V": -1.138, "largest_force_left_eV_per_angstrom": 0.115, "dopants": {"Ga": {"effective_coordination_number": 4.09, "oxygen_bond_angstrom": 1.88, "share_of_its_oxygens_on_Si": 0.56, "share_of_its_oxygens_on_Hf": 0.56}, "Gd": {"effective_coordination_number": 5.42, "oxygen_bond_angstrom": 2.319, "share_of_its_oxygens_on_Si": 0.55, "share_of_its_oxygens_on_Hf": 0.55}}, "Si_O_Si_bridges": 39, "oxygens_on_one_Si": 18, "O_O_bonds": 0}, "structure_from_the_learned_potentials": {"cell_angstrom": [10.5, 10.5, 29.0], "elements": "O Si O O O O O O O O O O O Si Si Si O O Si Si O O O O Si Si O Si Si O Si O Si O O O O Si O Si Si O O O Si O O O O O Si O O O O O O O Si O Si O Si O O Si Si Si Si O O O O Hf O O O Hf O O O Hf O O Hf O O Hf Hf O O Hf O O O O Hf O O O O Hf Hf O Hf O Hf Hf O Hf O O O Hf O O Hf O O Hf O O O Hf Hf O Hf O O O O Hf Hf O O Hf O O O O O Hf O O O O O Ga Gd Ga Ga O Gd O O Gd Ga O Gd O O O O O", "tags": "10011000111011110011001000001110011011000111110101101001111000011100110012112122211122112221111112212122222121121222112122112111221221122111222111111111111111111111", "positions_angstrom": [[7.511, 6.715, 12.777], [8.002, 7.991, 6.2], [7.133, 3.147, 7.571], [7.868, 6.698, 9.697], [3.046, 5.798, 11.403], [8.863, 3.274, 5.663], [6.727, 7.056, 5.813], [1.797, 2.548, 8.65], [8.434, 5.032, 14.675], [6.978, 2.767, 16.019], [3.505, 2.615, 15.979], [3.029, 1.208, 6.736], [2.415, 6.786, 13.896], [4.578, 10.256, 12.134], [0.058, 4.821, 11.246], [2.44, 5.367, 17.737], [7.755, 9.486, 5.538], [6.931, 1.698, 5.314], [3.512, 2.806, 14.315], [2.422, 5.488, 12.915], [6.109, 5.636, 7.946], [7.339, 0.576, 7.674], [0.767, 5.99, 10.343], [2.779, 5.827, 8.552], [5.842, 5.8, 6.359], [6.678, 1.872, 8.441], [9.803, 2.257, 8.119], [6.895, 0.259, 6.116], [4.184, 8.672, 9.524], [5.007, 2.264, 14.001], [7.586, 6.478, 14.404], [10.271, 7.116, 8.331], [10.006, 3.238, 6.8], [3.968, 1.181, 11.714], [6.136, 0.06, 12.665], [5.298, 10.439, 6.118], [6.702, 4.235, 12.828], [7.698, 0.379, 13.174], [10.113, 4.796, 7.246], [2.876, 5.554, 6.952], [8.895, 7.682, 8.99], [6.924, 2.044, 10.005], [7.731, 2.01, 13.15], [4.773, 9.336, 10.852], [7.419, 5.355, 11.878], [0.926, 9.845, 11.745], [8.03, 8.326, 7.785], [6.252, 5.285, 10.682], [1.516, 6.285, 6.367], [3.546, 9.579, 13.214], [10.012, 10.058, 10.996], [4.183, 9.732, 8.284], [8.843, 10.313, 12.171], [0.881, 2.665, 6.151], [4.234, 6.1, 6.228], [9.428, 8.822, 10.077], [3.266, 4.263, 13.631], [2.737, 7.975, 9.857], [2.325, 6.398, 10.021], [3.01, 3.944, 6.758], [10.464, 6.344, 6.907], [6.355, 4.455, 5.544], [4.367, 0.51, 7.322], [8.957, 4.978, 11.478], [10.358, 0.86, 10.074], [6.318, 6.29, 9.384], [2.219, 2.569, 7.07], [7.271, 3.165, 5.958], [0.328, 2.237, 9.379], [5.261, 7.483, 9.325], [9.401, 7.14, 5.901], [5.075, 1.674, 8.224], [0.194, 4.279, 19.582], [9.206, 9.975, 23.258], [3.476, 10.378, 15.825], [9.26, 6.93, 17.967], [5.705, 8.511, 21.865], [9.36, 5.634, 19.615], [2.206, 0.734, 21.678], [2.206, 3.26, 21.866], [7.456, 0.768, 23.634], [7.536, 8.316, 18.342], [0.415, 9.803, 19.755], [5.8, 9.402, 17.934], [7.455, 7.393, 22.154], [3.954, 6.019, 23.626], [2.265, 1.777, 13.96], [3.957, 2.964, 18.115], [2.206, 9.976, 23.259], [3.957, 8.827, 23.686], [9.204, 0.729, 21.675], [5.749, 0.438, 19.561], [9.081, 4.235, 17.49], [6.077, 6.2, 14.883], [3.752, 5.162, 16.768], [7.324, 1.87, 19.944], [7.439, 3.11, 18.144], [3.956, 0.769, 23.629], [2.206, 8.509, 21.867], [6.125, 6.781, 17.792], [5.706, 5.985, 21.673], [0.541, 8.237, 18.406], [3.956, 2.144, 22.159], [9.206, 3.254, 21.87], [5.706, 4.728, 23.255], [7.453, 3.579, 23.684], [3.954, 7.395, 22.156], [0.268, 2.974, 18.135], [7.455, 8.827, 23.681], [3.948, 8.39, 18.367], [2.172, 1.778, 17.983], [0.457, 3.576, 23.684], [7.62, 4.575, 19.663], [5.707, 9.978, 23.258], [9.207, 8.506, 21.866], [0.453, 6.017, 23.634], [9.224, 0.44, 19.59], [3.997, 9.888, 19.783], [9.209, 5.978, 21.673], [2.17, 0.459, 19.584], [2.2, 5.983, 21.676], [3.956, 3.578, 23.684], [0.329, 1.22, 16.261], [2.496, 8.468, 15.051], [0.455, 7.389, 22.16], [2.212, 9.441, 18.124], [5.895, 5.755, 19.595], [1.131, 9.826, 14.418], [0.456, 8.826, 23.686], [7.455, 6.02, 23.626], [5.639, 1.572, 17.838], [2.205, 4.727, 23.257], [7.454, 2.141, 22.16], [1.145, 4.704, 16.963], [7.45, 7.142, 19.984], [0.456, 2.141, 22.158], [5.706, 3.261, 21.864], [9.225, 9.467, 17.814], [0.224, 7.176, 20.045], [0.454, 1.775, 19.936], [5.708, 0.735, 21.677], [9.206, 4.726, 23.258], [0.454, 0.766, 23.63], [3.997, 7.873, 16.306], [7.756, 10.42, 14.73], [9.065, 1.799, 18.131], [4.351, 7.125, 19.864], [2.116, 1.106, 16.022], [9.905, 5.896, 16.146], [7.429, 3.439, 14.395], [1.971, 0.187, 12.977], [2.806, 4.346, 18.938], [9.79, 9.84, 15.629], [5.58, 4.116, 18.431], [4.002, 1.92, 19.912], [5.823, 2.45, 11.771], [5.047, 6.351, 16.305], [0.754, 7.988, 16.196], [5.586, 0.873, 15.744], [8.5, 7.523, 15.229], [0.237, 3.387, 10.522], [2.225, 6.904, 18.173], [7.511, 9.789, 19.754], [0.883, 4.919, 12.669]]}, "structure_after_r2SCAN": {"cell_angstrom": [10.5, 10.5, 29.0], "elements": "O Si O O O O O O O O O O O Si Si Si O O Si Si O O O O Si Si O Si Si O Si O Si O O O O Si O Si Si O O O Si O O O O O Si O O O O O O O Si O Si O Si O O Si Si Si Si O O O O Hf O O O Hf O O O Hf O O Hf O O Hf Hf O O Hf O O O O Hf O O O O Hf Hf O Hf O Hf Hf O Hf O O O Hf O O Hf O O Hf O O O Hf Hf O Hf O O O O Hf Hf O O Hf O O O O O Hf O O O O O Ga Gd Ga Ga O Gd O O Gd Ga O Gd O O O O O", "tags": "10011000111011110011001000001110011011000111110101101001111000011100110012112122211122112221111112212122222121121222112122112111221221122111222111111111111111111111", "positions_angstrom": [[7.631, 6.746, 12.58], [8.002, 7.991, 6.2], [7.133, 3.147, 7.571], [7.859, 6.701, 9.694], [3.07, 5.749, 11.339], [8.863, 3.274, 5.663], [6.727, 7.056, 5.813], [1.797, 2.548, 8.65], [8.431, 5.061, 14.515], [7.014, 2.709, 15.844], [3.604, 2.517, 15.86], [3.029, 1.208, 6.736], [2.478, 6.75, 13.806], [4.635, 10.218, 12.053], [0.085, 4.793, 11.228], [2.559, 5.18, 17.443], [7.755, 9.486, 5.538], [6.931, 1.698, 5.314], [3.572, 2.774, 14.225], [2.463, 5.452, 12.856], [6.109, 5.636, 7.946], [7.339, 0.576, 7.674], [0.77, 5.986, 10.336], [2.779, 5.827, 8.552], [5.842, 5.8, 6.359], [6.678, 1.872, 8.441], [9.803, 2.257, 8.119], [6.895, 0.259, 6.116], [4.188, 8.656, 9.499], [5.058, 2.247, 13.851], [7.661, 6.546, 14.218], [10.271, 7.116, 8.331], [10.006, 3.238, 6.8], [3.902, 1.098, 11.636], [6.172, 0.089, 12.552], [5.298, 10.439, 6.118], [6.7, 4.27, 12.75], [7.73, 0.415, 13.042], [10.113, 4.796, 7.246], [2.876, 5.554, 6.952], [8.895, 7.682, 8.99], [6.955, 2.034, 9.992], [7.76, 2.037, 12.992], [4.878, 9.319, 10.772], [7.458, 5.343, 11.776], [0.996, 9.789, 11.654], [8.03, 8.326, 7.785], [6.251, 5.232, 10.614], [1.516, 6.285, 6.367], [3.636, 9.494, 13.116], [10.068, 10.031, 10.952], [4.183, 9.732, 8.284], [8.921, 10.315, 12.126], [0.881, 2.665, 6.151], [4.234, 6.1, 6.228], [9.434, 8.812, 10.058], [3.321, 4.214, 13.508], [2.741, 7.979, 9.858], [2.325, 6.398, 10.01], [3.01, 3.944, 6.758], [10.464, 6.344, 6.907], [6.355, 4.455, 5.544], [4.367, 0.51, 7.322], [8.978, 4.9, 11.393], [10.4, 0.834, 10.036], [6.311, 6.29, 9.369], [2.219, 2.569, 7.07], [7.271, 3.165, 5.958], [0.337, 2.226, 9.374], [5.23, 7.448, 9.282], [9.401, 7.14, 5.901], [5.075, 1.674, 8.224], [0.308, 4.058, 19.284], [9.302, 9.71, 22.979], [3.554, 10.292, 15.661], [9.37, 6.73, 17.715], [5.801, 8.247, 21.586], [9.477, 5.396, 19.347], [2.302, 0.47, 21.399], [2.302, 2.995, 21.587], [7.552, 0.504, 23.355], [7.636, 8.097, 18.106], [0.498, 9.578, 19.52], [5.892, 9.172, 17.741], [7.551, 7.128, 21.875], [4.05, 5.754, 23.346], [2.329, 1.754, 13.846], [4.061, 2.728, 17.98], [2.302, 9.712, 22.98], [4.053, 8.562, 23.406], [9.3, 0.464, 21.396], [5.863, 0.186, 19.32], [9.184, 4.029, 17.215], [6.115, 6.387, 14.589], [3.827, 5.09, 16.416], [7.42, 1.628, 19.706], [7.526, 2.925, 17.918], [4.052, 0.504, 23.35], [2.302, 8.245, 21.588], [6.268, 6.561, 17.528], [5.802, 5.721, 21.394], [0.618, 8.036, 18.177], [4.052, 1.879, 21.88], [9.302, 2.99, 21.59], [5.802, 4.464, 22.976], [7.549, 3.314, 23.405], [4.05, 7.13, 21.877], [0.316, 2.735, 17.828], [7.551, 8.562, 23.402], [4.016, 8.2, 18.158], [2.272, 1.584, 17.79], [0.553, 3.311, 23.405], [7.723, 4.369, 19.386], [5.803, 9.713, 22.979], [9.303, 8.241, 21.587], [0.549, 5.752, 23.355], [9.303, 0.222, 19.332], [4.074, 9.685, 19.529], [9.305, 5.714, 21.394], [2.23, 0.228, 19.336], [2.296, 5.718, 21.396], [4.052, 3.314, 23.405], [0.395, 1.228, 16.095], [2.563, 8.431, 14.947], [0.551, 7.125, 21.88], [2.281, 9.247, 17.871], [5.996, 5.543, 19.326], [1.242, 9.836, 14.311], [0.552, 8.561, 23.407], [7.551, 5.755, 23.347], [5.752, 1.372, 17.639], [2.301, 4.462, 22.978], [7.55, 1.877, 21.881], [1.272, 4.466, 16.694], [7.547, 6.914, 19.722], [0.552, 1.876, 21.879], [5.802, 2.996, 21.585], [9.314, 9.284, 17.603], [0.32, 6.933, 19.781], [0.513, 1.536, 19.648], [5.804, 0.47, 21.398], [9.302, 4.462, 22.979], [0.55, 0.502, 23.351], [4.089, 7.808, 16.113], [7.766, 10.426, 14.591], [9.099, 1.584, 17.875], [4.449, 6.893, 19.59], [2.184, 1.013, 15.835], [10.068, 5.737, 15.88], [7.468, 3.434, 14.258], [2.091, 0.164, 12.833], [2.989, 4.209, 18.66], [9.824, 9.741, 15.427], [5.66, 3.912, 18.197], [4.093, 1.684, 19.702], [5.723, 2.546, 11.654], [5.13, 6.274, 16.055], [0.816, 7.89, 15.976], [5.664, 0.737, 15.532], [8.602, 7.562, 15.038], [0.302, 3.355, 10.532], [2.284, 6.712, 17.893], [7.611, 9.557, 19.518], [0.898, 4.908, 12.658]]}, "run_times": ["melt and quench of 2 cells with the learned potential PET-MAD, 64 runs (164 atoms): 2,057 to 6,006 s each on 4 vCPUs (AMD EPYC, Intel Xeon).", "r²SCAN relaxation in VASP, 128 runs (164 atoms): 803 to 10,857 s each on 16 vCPUs (AMD EPYC, Intel Xeon).", "HSE06 single point in VASP, 4 runs (164 atoms): 1,574 to 2,315 s each on 16 vCPUs (AMD EPYC, Intel Xeon)."]}